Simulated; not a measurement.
{"formula": "C14H15NO3", "space_group": "P2_1", "property": "band gap under pressure", "method": {"name": "r²SCAN+rVV10, from cells of slightly less and more volume with the shape and atoms relaxed, at 0 K", "program": "dft", "known_error": "In our tests of r²SCAN on nine mostly stiff crystals without moments, the gap's dE/d ln V was on average 1.0 eV from the measured one and its dE/dP 7 meV per GPa, though a soft crystal's error per GPa can be many times that."}, "notes": ["Its molecules, chains or layers are only weakly bound to one another, so the modulus, and any slope per GPa, is rough.", "The remaining notes are on the crystal's structure and ground state.", "In a crystal of molecules, the gap in r²SCAN+rVV10 was typically 35 to 45% narrower than by G₀W₀ in our tests."], "structure": {"cell": {"a": 7.696, "b": 5.723, "c": 13.669, "beta": 97.54}, "sites": [["C", "2a", 0.019, 0, 0.2695], ["C", "2a", 0.1761, 0.1294, 0.9615], ["C", "2a", 0.1847, 0.0674, 0.5783], ["C", "2a", 0.1937, 0.9035, 0.3156], ["C", "2a", 0.2124, 0.9777, 0.8873], ["C", "2a", 0.2277, 0.0733, 0.06], ["C", "2a", 0.2488, 0.9912, 0.4192], ["C", "2a", 0.256, 0.5883, 0.2225], ["C", "2a", 0.2998, 0.7685, 0.9123], ["C", "2a", 0.3159, 0.8656, 0.0857], ["C", "2a", 0.3512, 0.7132, 0.011], ["C", "2a", 0.3693, 0.7954, 0.192], ["C", "2a", 0.4122, 0.0816, 0.4281], ["C", "2a", 0.4784, 0.0507, 0.3337], ["H", "2a", 0.0118, 0.4385, 0.8062], ["H", "2a", 0.0241, 0.1907, 0.2683], ["H", "2a", 0.0852, 0.449, 0.6884], ["H", "2a", 0.0699, 1.052, 0.6164], ["H", "2a", 0.1084, 0.2934, 0.944], ["H", "2a", 0.1736, 1.0216, 0.8103], ["H", "2a", 0.1434, 0.5594, 0.166], ["H", "2a", 0.2208, 0.2506, 0.5718], ["H", "2a", 0.1994, 0.1922, 0.1173], ["H", "2a", 0.2932, 0.9654, 0.6162], ["H", "2a", 0.3294, 0.651, 0.8544], ["H", "2a", 0.3305, 0.4266, 0.2347], ["H", "2a", 0.4207, 0.551, 0.0298], ["H", "2a", 0.4893, 0.1555, 0.4923], ["H", "2a", 0.5086, 0.7497, 0.2024], ["O", "2a", 0.1333, 0.9713, 0.4814], ["O", "2a", 0.1986, 0.6533, 0.314], ["O", "2a", 0.3728, 0.5831, 0.6859], ["N", "2a", 0.3402, 0.973, 0.2645]], "relaxed_in": "r²SCAN+rVV10", "starting_structure": "a measured one from the Crystallography Open Database"}, "values": {"gap_slope_with_pressure_meV_per_GPa": -110, "gap_slope_with_log_volume_eV": 1.23, "least_direct_gap_slope_with_log_volume_eV": 1.07, "hydrostatic_bulk_modulus_GPa": 11.2}, "ground_state": {"method": "r²SCAN+rVV10", "program": "dft", "energy_above_hull_meV_per_atom": 213, "band_gap_eV": 4.04, "magnetic_order": "none"}, "notes_on_the_results": {"notes": ["With 2% less and more volume (steps of 0.02 in ln V), and the shape and atoms relaxed, the pressure changes by +0.24 and −0.21 GPa, which is a bulk modulus of 11.2 GPa. Each 1% of volume changes a by 0.50%, b by 0.27% and c by 0.19%, and the angles too.", "The r²SCAN+rVV10 gap changes by −25 meV when squeezed and by +24 meV when stretched, so dE/d ln V is 1.23 eV and dE/dP is −110.1 meV per GPa.", "The least direct gap changes by −22 meV when squeezed and by +21 meV when stretched, so its dE/d ln V is 1.07 eV and its dE/dP is −95.7 meV per GPa.", "The remaining notes are on the crystal's structure and ground state.", "Its volume ends 5% smaller than in the measured structure from which it began. The calculation leaves out thermal and zero-point expansion."]}, "run_times": {"this_property": ["r²SCAN+rVV10 relaxation in a fixed cell, 9 runs (66 atoms, 80 k-points): from 71 s (1 step) to 3.3 min (11 steps) on 16 vCPUs, summing to 20 min.", "r²SCAN+rVV10 single point with band energies, 3 runs (66 atoms, 18 k-points, bands at 33 k-points): 30 to 48 s each on 16 vCPUs (Intel Xeon), summing to 1.8 min.", "Together these used 5.9 vCPU-hours."]}}